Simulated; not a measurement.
{"title": "Sb dissolved in Pd₂Si", "series": ["Guests in Pd₂Si, between the sites", "Guests in Pd₂Si, on the Pd site", "Guests in Pd₂Si, on the Si site", "Sb in silicides, between the sites", "Sb in silicides, on a metal's site", "Sb in silicides, on a non-metal's site"], "method": "Plane-wave PAW DFT in our DFT code, in a neutral periodic cell of the ideal crystal, of fixed size, at 0 K, with no zero-point energy or spin–orbit coupling. The learned potential PET-OMat-S 1.0 proposed starting structures, and gives none of the values. r²SCAN relaxed them with quicker settings: a 2×2×2 k-mesh, a smearing of 0.2 eV, coarser grids, larger cores for a host's late metals, and plane waves that fade out around 390 eV. r²SCAN's energies are single points at those structures, on a 6×6×5 mesh (interpolated from a coarser one) with that cutoff at 390 eV and a search for lower electronic and magnetic states, and are extrapolated from a smearing of 0.1 eV to none. PBEsol, RPBE and optB86b-vdW gave single points on the coarse mesh, with spin only where r²SCAN has moments and with those structures stretched to each one's own lattice, and take r²SCAN's correction for the mesh.", "definitions": "A solution energy is that of putting one guest atom in the crystal, and is positive where that costs energy. The guest comes from rhombohedral Sb. A removed host atom goes to a reservoir at either of two limits. Each is where the host meets that pure element (face-centred cubic Pd; diamond-cubic Si) or, if that comes first, where the other element's vacancies cost nothing. Each method has its own limits, which are named as in r²SCAN. These are outer bounds, which ignore antisites, the host's other compounds and any that the guest would form. A relaxation volume is by how much the defect would swell the crystal at a fixed shape (which the bulk modulus also assumes), from the cell's pressure. The strain energy is roughly what that swelling would take off the solution energy, and hasn't been taken off. A route's highest saddle includes the making of any vacancy, and so is its activation energy in equilibrium, along its easiest direction. Routes and sites that aren't listed aren't compared, and may be lower.", "known_errors": "These solution energies haven't been checked against measurements. Interstitials' barriers in compounds haven't been checked against measurements. In compounds, activation energies were on average 51% off the measured ones, and 9 of 10 were too high. That misses our mark for the values. In tests, a final mesh 1.6 times as dense moved 9 solution energies by 0.03 eV on average (0.9% of their size, and 0.06 eV at most). Cells of twice the size moved 15 solution energies by 0.05 eV on average (1.4% of their size, and 0.19 eV at most). VASP in our DFT code's place moved 9 solution energies by 0.01 eV on average (0.3% of their size, and 0.03 eV at most).", "doubts": ["Some of these results are doubtful; see the notes after them."], "host": {"name": "Pd₂Si", "structure": "Fe₂P type", "space_group": "P-62m (189)", "r²SCAN lattice constants, Å": [6.468, 6.468, 3.505], "r²SCAN bulk modulus, GPa": 194, "supercell": "108 sites, at least 11.2 Å from their images", "formation energy, eV per atom": {"r²SCAN": -0.69, "PBEsol": -0.76, "RPBE": -0.66, "optB86b-vdW": -0.67}, "r²SCAN mean Bader charges, e": {"Pd": -0.39, "Si": 0.78}, "r²SCAN chemical potentials, in eV from the pure elements'": {"Pd-rich": {"Pd": 0.0, "Si": -2.08}, "Si-rich": {"Pd": -1.04, "Si": 0.0}}}, "sites": {"on the Pd site": {"solution energy, eV": {"against pure Pd": {"r²SCAN": 1.96, "PBEsol": 2.02, "RPBE": 1.73, "optB86b-vdW": 1.97}, "Pd-rich": {"r²SCAN": 1.96, "PBEsol": 2.02, "RPBE": 1.73, "optB86b-vdW": 1.97}, "Si-rich": {"r²SCAN": 0.92, "PBEsol": 0.88, "RPBE": 0.74, "optB86b-vdW": 0.96}}, "agreement": "r²SCAN, PBEsol, RPBE and optB86b-vdW put its value against pure Pd from 1.73 to 2.02 eV, a spread of 15% of r²SCAN's value.", "in r²SCAN": {"guest's nearest atoms' distances, Å": {"Pd": [2.6, 2.64, 2.75, 2.75, 2.77, 2.77, 3.21, 3.21], "Si": [2.94, 2.94]}, "guest's Bader charge, e": 0.46, "guest's Bader volume, Å³": 19.6, "guest's moment, μB": 0.0, "relaxation volume, Å³": 16.4, "those distances in the perfect crystal, Å": {"Si": [2.55, 2.65, 2.65, 2.65, 2.65], "Pd": [2.82, 2.82, 2.85, 2.85, 2.85, 2.85]}, "guest's distance from the site, Å": 1.53, "largest move of a host atom, Å": 1.15, "strain energy of the fixed cell, eV": 0.11, "atoms around the guest (x y z from it, Å)": "Pd -1.45 -2.16 0.00; Pd 2.47 -0.93 0.00; Pd 1.62 1.34 1.77; Pd 1.62 1.34 -1.77; Pd -2.11 -0.03 1.80; Pd -2.11 -0.03 -1.80; Si 0.15 -0.43 -2.90; Si 0.15 -0.43 2.90; Pd 0.91 -2.52 1.77; Pd 0.91 -2.52 -1.77; Si -3.12 1.40 0.00", "each Wyckoff site's energy over the lowest, with the quicker settings, eV": [["3f", 1.7], ["3g", 0.0]]}}, "on the Si site": {"solution energy, eV": {"against pure Si": {"r²SCAN": 0.75, "PBEsol": 0.95, "RPBE": 0.76, "optB86b-vdW": 0.82}, "Pd-rich": {"r²SCAN": -1.32, "PBEsol": -1.35, "RPBE": -1.23, "optB86b-vdW": -1.2}, "Si-rich": {"r²SCAN": 0.75, "PBEsol": 0.95, "RPBE": 0.76, "optB86b-vdW": 0.82}}, "agreement": "r²SCAN, PBEsol, RPBE and optB86b-vdW put its value against pure Si from 0.75 to 0.95 eV, a spread of 27% of r²SCAN's value.", "in r²SCAN": {"guest's nearest atoms' distances, Å": {"Pd": [2.55, 2.55, 2.55, 2.78, 2.78, 2.79, 2.79, 2.79, 2.79]}, "guest's Bader charge, e": 0.56, "guest's Bader volume, Å³": 17.2, "guest's moment, μB": 0.0, "relaxation volume, Å³": 10.5, "those distances in the perfect crystal, Å": {"Pd": [2.41, 2.41, 2.41, 2.65, 2.65, 2.65, 2.65, 2.65, 2.65]}, "guest's distance from the site, Å": 0.0, "largest move of a host atom, Å": 0.17, "strain energy of the fixed cell, eV": 0.04, "atoms around the guest (x y z from it, Å)": "Pd 1.61 -1.98 0.00; Pd 0.91 2.38 0.00; Pd -2.52 -0.41 0.00; Pd -1.40 1.63 1.78; Pd -1.40 1.62 -1.78; Pd 2.12 0.40 1.77; Pd 2.11 0.40 -1.78; Pd -0.71 -2.03 1.77; Pd -0.71 -2.03 -1.78", "each Wyckoff site's energy over the lowest, with the quicker settings, eV": [["2c", 0.0], ["1b", 0.89]]}}, "added, as an interstitial": {"solution energy, eV": {"r²SCAN": 1.18, "PBEsol": 1.23, "RPBE": 1.01, "optB86b-vdW": 1.23}, "agreement": "r²SCAN, PBEsol, RPBE and optB86b-vdW put it from 1.01 to 1.23 eV, a spread of 19% of r²SCAN's value.", "in r²SCAN": {"form": "The guest lies off the sites, 1.75 Å from the nearest. Empty or shared sites: Si (1.8 Å from the guest), Si (1.8 Å from the guest). An atom of Si (3.0 Å from the guest) lies off the sites, 2.35 Å from an atom of Pd. An atom of Si (3.0 Å from the guest) lies off the sites, 2.35 Å from an atom of Pd.", "guest's nearest atoms' distances, Å": {"Pd": [2.52, 2.52, 2.52, 2.87, 2.87, 2.88, 2.88, 2.88, 2.88], "Si": [2.96, 2.96]}, "guest's Bader charge, e": 0.53, "guest's Bader volume, Å³": 17.1, "guest's moment, μB": 0.0, "relaxation volume, Å³": 26.1, "atoms around the guest (x y z from it, Å)": "Pd 2.45 -0.60 0.00; Pd -0.70 2.42 0.00; Pd -1.76 -1.81 0.00; Pd 0.76 -2.12 -1.78; Pd 0.76 -2.12 1.78; Pd 1.46 1.72 -1.79; Pd 1.46 1.72 1.79; Pd -2.22 0.41 -1.79; Pd -2.22 0.41 1.79; Si 0.00 0.00 2.96; Si 0.00 0.00 -2.96", "strain energy of the fixed cell, eV": 0.27}}}, "compared": {"Pd-rich": {"lowest of these sites": {"r²SCAN": "Si site", "PBEsol": "Si site", "RPBE": "Si site", "optB86b-vdW": "Si site"}, "each route's highest saddle over the guest on its lowest site, eV": {"as an interstitial": {"r²SCAN": 5.57, "PBEsol": 5.97, "RPBE": 5.06, "optB86b-vdW": 5.59}, "by Pd vacancies": {"r²SCAN": 5.72, "PBEsol": 6.0, "RPBE": 5.17, "optB86b-vdW": 5.6}}, "lowest of these routes": {"r²SCAN": "as an interstitial", "PBEsol": "as an interstitial", "RPBE": "as an interstitial", "optB86b-vdW": "as an interstitial"}}, "Si-rich": {"lowest of these sites": {"r²SCAN": "Si site", "PBEsol": "Pd site", "RPBE": "Pd site", "optB86b-vdW": "Si site"}, "each route's highest saddle over the guest on its lowest site, eV": {"as an interstitial": {"r²SCAN": 3.49, "PBEsol": 3.75, "RPBE": 3.1, "optB86b-vdW": 3.57}, "by Pd vacancies": {"r²SCAN": 1.56, "PBEsol": 1.49, "RPBE": 1.23, "optB86b-vdW": 1.56}}, "lowest of these routes": {"r²SCAN": "by Pd vacancies", "PBEsol": "by Pd vacancies", "RPBE": "by Pd vacancies", "optB86b-vdW": "by Pd vacancies"}}}, "notes_on_the_results": {"doubts": ["With the quicker settings r²SCAN also found a structure 0.14 eV under the lowest interstitial, in which the defect has come apart or disordered the host. It isn't counted.", "The route as an interstitial has doubts, which its own record lists.", "The route by Pd vacancies has doubts, which its own record lists."]}, "run_times": ["r²SCAN relaxation of the perfect supercell, in our DFT code (108 atoms): 83 s on 16 vCPUs (AMD EPYC).", "r²SCAN single points at the full cutoff, on the fine mesh with a search for lower electronic states, and on the coarse mesh, in our DFT code, 7 runs (108 to 109 atoms): 26 to 37 s each on one H100.", "single points in PBEsol, RPBE, optB86b-vdW, in our DFT code, 4 runs (108 to 109 atoms): 10 to 26 s each on one H100.", "relaxations of a reference crystal or molecule in each functional, in our DFT code, 8 runs (1 to 9 atoms): 5 to 56 s each on 8 vCPUs (AMD EPYC, Intel Xeon).", "a search for single sites' forms with the learned potential PET-OMat-S 1.0, which only proposes structures, 2 runs (108 atoms): 133 to 172 s each on 4 vCPUs (AMD EPYC).", "r²SCAN relaxations of one site, in our DFT code, 2 runs (108 atoms): 172 to 724 s each on 8 vCPUs (AMD EPYC 9755).", "a search for forms and paths with the learned potential PET-OMat-S 1.0, which only proposes structures, 2 runs (109 atoms): 1,037 to 1,052 s each on 8 vCPUs (AMD EPYC, Intel Xeon).", "a stretch of the search for the lowest path, which is many r²SCAN relaxations and elastic bands, in our DFT code (109 atoms): 981 s on one H100."]}